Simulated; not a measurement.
{"formula": "C14H8Cl2N2O2", "space_group": "P2_1/c", "property": "band gap", "method": {"name": "HSE06, without phonons or spin–orbit coupling, but for the values that name the coupling", "program": "dft", "known_error": ""}, "notes": ["Coordinates of k are in the reciprocal axes of the conventional cell."], "values": {"band_gap_eV": 3.17, "gap_type": "indirect", "valence_top_at": "zone-boundary point k = (0.5, 0, 0)", "conduction_bottom_at": "Γ", "least_direct_gap_eV": 3.23, "least_direct_gap_at": "zone-boundary point k = (0.5, 0, 0)", "band_gap_with_spin_orbit_eV": 3.17}, "structure": {"cell": {"a": 12.559, "b": 3.728, "c": 16.361, "beta": 125.99}, "sites": [["C", "4e", 0.1244, 0.1847, 0.4595], ["C", "4e", 0.1261, 0.1061, 0.3777], ["C", "4e", 0.2229, 0.0744, 0.1285], ["C", "4e", 0.2337, 0.1494, 0.0453], ["C", "4e", 0.2367, 0.1867, 0.381], ["C", "4e", 0.3442, 0.065, 0.049], ["C", "4e", 0.3458, 0.1504, 0.9666], ["H", "4e", 0.0391, 0.1198, 0.4576], ["H", "4e", 0.0416, -0.0228, 0.3118], ["H", "4e", 0.2405, 0.1257, 0.318], ["H", "4e", 0.4283, 0.568, 0.6138], ["O", "4e", 0.1319, 0.1481, 0.1305], ["N", "4e", 0.4532, 0.0827, 0.9625], ["Cl", "4e", 0.3619, 0.6518, 0.7357]], "relaxed_in": "r²SCAN+rVV10", "starting_structure": "a measured one from the Crystallography Open Database"}, "ground_state": {"method": "r²SCAN+rVV10", "program": "dft", "energy_above_hull_meV_per_atom": 362, "band_gap_eV": 2.12, "magnetic_order": "none"}, "notes_on_the_results": {"notes": ["Spin–orbit coupling doesn't change the gap in r²SCAN on this structure, and so is taken not to change HSE06's.", "The remaining notes are on the crystal's structure and ground state.", "Its volume ends 8% smaller than in the measured structure from which it began. The calculation leaves out thermal and zero-point expansion."]}, "run_times": {"this_property": ["HSE06 single point with band energies (56 atoms, 18 k-points, bands at 6 k-points): 84 s on 32 vCPUs (Intel Xeon).", "r²SCAN single point, 2 runs (56 atoms): 10 s (18 k-points) and 32 s (60 k-points) on 16 vCPUs (Intel Xeon).", "r²SCAN single point with band energies, 2 runs (56 atoms, 18 k-points): 32 s (bands at 56 k-points) and 35 s (bands at 29 k-points) on 16 vCPUs (Intel Xeon).", "r²SCAN+SOC single point with band energies (56 atoms, 18 k-points, with a search for the band edges over many further k-points): 33 s on 16 vCPUs (Intel Xeon).", "Together these used 83 vCPU-minutes.", "Of these, the runs added for a study of the band edges with spin–orbit coupling (methods run: r²SCAN, r²SCAN+SOC) used 38 vCPU-minutes.", "A calculation may also rest on runs that weren't added for it."]}}